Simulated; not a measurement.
{"formula": "Rb2ZnI4", "space_group": "P2_1/m", "property": "band gap", "method": {"name": "HSE06, without phonons or spin–orbit coupling, but for the values that name the coupling", "program": "dft", "known_error": "In our tests on ten ionic halides to which it gave 4 to 6 eV, HSE06 was 1.1 to 2.6 eV narrower than the measured band gap."}, "notes": ["The change that spin–orbit coupling makes to the gap is from HSE06 made self-consistent with it."], "values": {"band_gap_eV": 4.16, "gap_type": "direct", "valence_top_at": "Γ", "conduction_bottom_at": "Γ", "least_direct_gap_eV": 4.16, "band_gap_with_spin_orbit_eV": 3.91, "least_direct_gap_with_spin_orbit_eV": 3.91}, "structure": {"cell": {"a": 7.567, "b": 8.058, "c": 10.287, "beta": 109.81}, "sites": [["Rb", "2e", 0.1942, 0.25, 0.0376], ["Rb", "2e", 0.2967, 0.25, 0.5869], ["Zn", "2e", 0.8037, 0.25, 0.2163], ["I", "2e", 0.5798, 0.25, 0.3596], ["I", "2e", 0.6308, 0.25, 0.9472], ["I", "4f", 0.0256, 0.5066, 0.2799]], "relaxed_in": "r²SCAN+rVV10", "starting_structure": "a calculated one from the Materials Project"}, "ground_state": {"method": "r²SCAN+rVV10", "program": "dft", "energy_above_hull_meV_per_atom": 0, "band_gap_eV": 3.59, "band_gap_with_spin_orbit_eV": 3.37, "magnetic_order": "none"}, "run_times": {"this_property": ["HSE06 single point with band energies (14 atoms, 12 k-points, bands at 7 k-points): 48 s on 16 vCPUs (AMD EPYC).", "HSE06 single point (14 atoms, 6 k-points): 15 s on 16 vCPUs (AMD EPYC).", "HSE06+SOC single point (14 atoms, 6 k-points): 62 s on 16 vCPUs (AMD EPYC).", "Together these used 33 vCPU-minutes."]}}